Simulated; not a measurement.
{"formula": "Fr5BrF4", "space_group": "C2/m", "property": "refractive index and optical absorption", "method": {"name": "r²SCAN+rVV10 by independent particles, moved to HSE06's gap, without excitons, local fields, phonons or spin–orbit coupling", "program": "dft", "known_error": "In our tests on 54 crystals with direct gaps over 1.2 eV, it missed the refractive index measured below the gap by 3% on average, while Abbe numbers were about a quarter too high, and absorption near the edge was often only half the measured."}, "notes": ["The onsets rest on HSE06's gap, which is too narrow in such halides, and leave out excitons, which lower a real edge and so take back part of that error. In our tests on five, that gap lay from 1.5 eV under the measured edge of absorption to 0.3 above it.", "The remaining notes are on the crystal's structure and ground state.", "Nearly all the compounds of Fr from which the hull is built are copies of like elements' compounds, so a missing competing phase is likelier than usual.", "The gap of a halide in r²SCAN+rVV10 is typically 25 to 35% too narrow, by our tests."], "caution": "Some of these results are doubtful; see the notes after them.", "structure": {"cell": {"a": 14.487, "b": 4.409, "c": 11.524, "beta": 119.1}, "sites": [["Fr", "2a", 0, 0, 0], ["Fr", "4i", 0.2078, 0, 0.8291], ["Fr", "4i", 0.3835, 0, 0.6368], ["Br", "2c", 0, 0, 0.5], ["F", "4i", 0.1984, 0, 0.2675], ["F", "4i", 0.4108, 0, 0.1035]], "relaxed_in": "r²SCAN+rVV10", "starting_structure": "a guess, made by putting other elements into another crystal's structure, with its cell estimated from like compounds, by learned potentials and a fit to DFT's volumes"}, "values": {"refractive_index_at_long_wavelengths": 1.64, "electronic_permittivity": 2.7, "refractive_index_at_589_nm": 1.66, "refractive_index_at_589_nm_by_polarisation": {"along b": 1.65, "perpendicular to the bc plane": 1.66, "along c": 1.67}, "birefringence_at_long_wavelengths": 0.014, "birefringence_at_589_nm": 0.015, "abbe_number": 52, "onset_of_direct_absorption_at_1_per_μm_eV": 5.47, "onset_above_band_gap_eV": 0.38, "onset_of_direct_absorption_at_10_per_μm_eV": 6.6, "direct_absorption_at_589_nm_per_μm": 0, "efficiency_of_an_ideal_solar_cell_0.5_μm_thick_by_direct_absorption_percent": 0.0}, "ground_state": {"method": "r²SCAN+rVV10", "program": "dft", "energy_above_hull_meV_per_atom": 50, "magnetic_order": "none"}, "notes_on_the_results": {"notes": ["Every transition is moved up by 0.68 eV, which makes the least direct gap 5.10 eV, as in HSE06. That is also its band gap.", "The transition across r²SCAN+rVV10's least direct gap, at Γ, is weak: its Kane energy 2|p|²/m is 0.54 eV, as a mean over polarisations. The first transition at that point whose mean Kane energy is 1 eV or more lies 0.36 eV higher.", "Direct absorption that is under 1 per μm, but can still matter in a thick piece, begins at the least direct gap of 5.10 eV.", "Some polarisation reaches 1 per μm at 5.25 eV, and at 5.49 eV all of them do, a spread of 0.24 eV. The first polarisation lies along b and the last at 17° from a, 90° apart.", "Up to 12 eV, the mean ε₂, smoothed by 0.1 eV, has a peak of 1.8 at 8.3 eV.", "Spin–orbit coupling, which is left out, narrows the least direct gap by 0.13 eV, and may move the onsets by as much."]}, "run_times": {"this_property": ["HSE06 single point with band energies (10 atoms, 24 k-points, bands at 4 k-points): 46 s on 16 vCPUs (Intel Xeon).", "r²SCAN+rVV10 single point with independent-particle optics, 2 runs (10 atoms, 81 k-points): 1.8 min (1 k-point for the optics, 27 empty bands) and 12 min (56 empty bands, k·p interpolation between the k-points) on 4 vCPUs (Intel Xeon).", "Together these used 69 vCPU-minutes."]}}